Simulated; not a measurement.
{"title": "Electromigration barriers: the Si vacancy on Pd2Si(0001)", "crystal": {"formula": "Pd2Si", "structure": "Fe2P type", "space group": "P-62m (189)", "r²SCAN conventional cell's edges in Å, and its angles": [6.471, 6.471, 3.501, 90.0, 90.0, 120.0]}, "face": "An ideal cut, bare and relaxed, with no search for a reconstruction or segregation. It has Pd and Si outermost. Of this plane's 2 ideal cuts it's the lowest in r²SCAN, at the exact composition. Those cuts are all between whole layers. A face with only part of its top layer wasn't among them, and can be lower.", "method": "Plane-wave PAW DFT, in a periodic slab of 81 atoms, 8.7 Å thick, with its lowest layers held, about 15 Å of vacuum and a dipole correction, at the perfect crystal's lattice at 0 K, with no spin–orbit coupling or zero-point energy. The learned potential PET-MAD proposed the starting structures, and gives none of the values. Structures and vibrations are r²SCAN's, without spin, with 0.25 eV of Gaussian smearing and k-points about 0.19 Å⁻¹ apart. Energies are single points on an interpolated mesh that is twice as fine, extrapolated from 0.15 eV of smearing to none, each with a search for lower electronic and magnetic states at 0.32 Å⁻¹. PBEsol and RPBE take those structures, scaled to their own volumes of the crystal. The smooth cutoff's middle is 390 eV in r²SCAN and 360 eV in the others.", "lab_check": "This method missed its lab check. The main method differed from 11 measured barriers of a metal's own adatom, on faces of Al, Cu, Ir, Rh and W, by 22% on average (9 too high), and gave no value for 1 more. Our limit for passing is 20%. Vacancies, formation energies and compounds' faces are unchecked.", "our_tests": "In r²SCAN, on pure metals, larger slabs moved 47 defects' easiest barriers on average by 5% of their mean size (0.29 eV at most, and 8 by over 10%), their formation energies by 10% (0.22 eV, and 22), and 39 activation energies by 4% (0.28 eV, and 7). Denser k-points moved barriers and activation energies by under 1% on average, and δD's prefactor by up to twofold. Compounds' faces weren't tested so. A search can miss a lower form or route. ", "about": "As this defect travels it carries 1 Si atom the other way. A migration barrier is the highest saddle of the lowest route found on which the defect advances without end, over the lowest form that has the same atoms, which needn't lie on that route. How much it carries depends on its number too, so the activation energy adds its formation energy, with atoms taken from or given to the bulk. That is an effective energy at 300 °C, with the chemical potentials that the bulk's single defects set at the exact composition. δD is its number per area in equilibrium, with its vibrations' entropy, times its diffusion coefficient and an atom's volume, on a terrace with no steps or thermal expansion. Neither δD nor the activation energy is given where it forms for under 0.15 eV in this slab, since a face with so cheap a defect wouldn't stay as it was cut. Rates are from classical harmonic transition-state theory, with the forms in equilibrium with each other, and are poor for barriers under about 0.15 eV. All methods use r²SCAN's vibrations of all the free atoms, in which any mode under 0.5 THz counts as that, but for a saddle's unstable one. Diffusion is that of a walk on the listed hops. A hop with no prefactor of its own takes that of r²SCAN's limiting one, and a form with no vibrations of its own takes the entropy of r²SCAN's lowest. The walk's count of parallel paths can be threefold off. The temperatures stand for a working chip, an accelerated test and the hottest step in making its wiring, at zero pressure. The current's force isn't calculated here. Lengths are in Å, volumes in Å³, charges in e and moments in μB. Directions have three indices. Bader charges are rough, and are left out where the program found their basins unstable.", "search": {"about": "The potential tried hops of near atoms of either element into an empty site, and of two in a chain where one alone fell back. The defect had to stay within about 5 Å across, with at most three further misplaced atoms or empty sites, and no deeper than 1.6 Å. It sought no saddle over 7 eV. r²SCAN screened the likely hops by single points, and refined the lowest routes by climbing-image elastic bands.", "on the potential": {"forms": 5, "elastic bands": 4}, "in r²SCAN": {"single points": 3, "relaxations": 2, "elastic bands": 1}}, "supercell": [[9.7071, -5.6044, 0.0], [9.7071, 5.6044, 0.0], [0.0, 0.0, 24.0]], "top layers of the clean face, in r²SCAN": {"Si": {"mean Bader charge": 0.86}, "Pd": {"mean Bader charge": -0.46}}, "forms, with energies over each method's lowest": [{"form": 1, "energy, eV": {"r²SCAN": 0.0, "PBEsol": 0.0, "RPBE": 0.0}, "in r²SCAN": {"parts": [{"part": "Si vacancy", "site's depth under the top": 0.3, "neighbours": {"Pd": "3 at 2.34, 3 at 2.44"}, "neighbours in the perfect cell": {"Pd": "3 at 2.39, 3 at 2.45"}, "neighbours' mean Bader charges": {"Pd": -0.36}}], "structure": {"elements, in order": "Si12Pd27Si14Pd27", "positions": [[0.0, 0.0, 6.5], [3.2357, 1.8681, 8.2506], [6.4714, 3.7363, 8.2506], [0.0, 0.0, 10.0012], [6.4714, 0.0, 6.5], [9.7071, 1.8681, 8.2506], [3.2357, -1.8681, 8.2506], [6.4714, 0.0, 10.0012], [12.9428, 0.0, 6.5], [6.4714, -3.7363, 8.2506], [9.7071, -1.8681, 8.2506], [12.9428, 0.0, 10.0012], [14.2162, -2.2057, 6.5], [10.9805, -3.3987, 6.5], [3.9245, 0.0, 6.5], [5.615, 1.4834, 8.2506], [12.0864, -1.4834, 8.2506], [1.7129, 0.0, 8.2506], [14.2162, -2.2057, 10.0012], [10.9805, -3.3987, 10.0012], [3.9245, 0.0, 10.0012], [10.9805, 3.3987, 6.5], [7.7448, 2.2057, 6.5], [10.3959, 0.0, 6.5], [12.0864, 1.4834, 8.2506], [8.8507, 4.121, 8.2506], [8.1843, 0.0, 8.2506], [10.9805, 3.3987, 10.0012], [7.7448, 2.2057, 10.0012], [10.3959, 0.0, 10.0012], [7.7448, -2.2057, 6.5], [14.2162, 2.2057, 6.5], [16.8673, 0.0, 6.5], [8.8507, -4.121, 8.2506], [5.615, -1.4834, 8.2506], [14.6557, 0.0, 8.2506], [7.7448, -2.2057, 10.0012], [14.2162, 2.2057, 10.0012], [16.8673, 0.0, 10.0012], [3.2357, 1.8676, 11.7597], [6.4527, 3.7315, 11.7031], [0.0382, 0.0091, 13.6195], [6.3794, 3.6656, 14.8949], [9.707, 1.868, 11.6586], [3.2415, -1.8505, 11.7026], [6.4441, 0.0282, 13.6193], [9.7072, 1.8674, 14.9277], [3.2197, -1.7533, 14.893], [6.4717, -3.7363, 11.7138], [9.7204, -1.8824, 11.7028], [12.9321, -0.0386, 13.6191], [6.4714, -3.736, 14.8008], [9.8154, -1.9128, 14.8945], [5.6304, 1.4761, 11.7433], [12.0846, -1.4677, 11.7432], [1.6995, -0.0109, 11.7431], [14.1129, -2.2808, 13.5121], [11.0996, -3.4528, 13.5133], [3.9109, 0.1307, 13.5142], [5.6217, 1.4838, 15.2583], [12.0834, -1.4797, 15.2574], [1.7084, -0.0073, 15.2589], [12.0871, 1.4796, 11.761], [8.8529, 4.1232, 11.7612], [8.1813, 0.0009, 11.7608], [10.9628, 3.4321, 13.4846], [7.7234, 2.1728, 13.4849], [10.4344, -0.0027, 13.4848], [12.0485, 1.6025, 15.2153], [8.7653, 4.0272, 15.2153], [8.3078, -0.0281, 15.2154], [8.8632, -4.1252, 11.7878], [5.6119, -1.4707, 11.7879], [14.6463, -0.0087, 11.7872], [7.7579, -2.1441, 13.4882], [14.1564, 2.1858, 13.4886], [16.9139, -0.0423, 13.4888], [8.8198, -4.0404, 15.1785], [5.5602, -1.5502, 15.1787], [14.7405, -0.0131, 15.1792]]}}}, {"form": 2, "energy, eV": {"r²SCAN": 0.91, "PBEsol": 1.02, "RPBE": 0.86}, "in r²SCAN": {"parts": [{"part": "Si vacancy", "site's depth under the top": 0.3}, {"part": "Si vacancy", "site's depth under the top": 0.3}, {"part": "Si adatom", "height over the top": 0.52, "straight beneath": "Pd, 2.4 down", "neighbours": {"Pd": "1 at 2.25, 3 at 2.36"}}], "the parts' distances from each other": [3.74, 2.11, 2.12]}}], "hops, with energies likewise": [{"hop": 1, "from form": 1, "to form": 2, "moves": ["Si goes 2.03 Å, from Si's site to off the sites"], "saddle, eV": {"r²SCAN": 0.97, "PBEsol": 1.06, "RPBE": 0.93}, "r²SCAN Vineyard prefactor from form 1, THz": 36.0}], "directions": {"in any direction": {"the hops in one period of r²SCAN's route, each in some orientation and sense": [1, 1, 1, 1], "limiting hop": {"r²SCAN": 1, "PBEsol": 1, "RPBE": 1}, "migration barrier, eV": {"r²SCAN": 0.97, "PBEsol": 1.06, "RPBE": 0.93, "spread": "0.13 eV, or 13% of their mean size"}, "activation energy, with its formation, eV": {"r²SCAN": 1.81, "PBEsol": 1.93, "RPBE": 1.59, "spread": "0.34 eV, or 19% of their mean size"}, "rates": {"r²SCAN unstable mode, i THz": 2.6, "r²SCAN Vineyard prefactor from form 1, in the fixed cell, THz": 36.0, "log10 of the passages over one such saddle each way, per second, over the number of defects in the lowest form": {"100 °C": {"r²SCAN": 0.5, "PBEsol": -0.8, "RPBE": 1.0, "spread": 1.8}, "300 °C": {"r²SCAN": 5.0, "PBEsol": 4.2, "RPBE": 5.4, "spread": 1.2}, "400 °C": {"r²SCAN": 6.3, "PBEsol": 5.6, "RPBE": 6.6, "spread": 1.0}}}, "log10 of the defect's own diffusion coefficient at 300 °C, in cm²/s": {"r²SCAN": -10.2, "PBEsol": -11.1, "RPBE": -9.9}, "log10 of δD, in cm³/s": {"100 °C": {"r²SCAN": -32.2, "PBEsol": -34.6, "RPBE": -29.3, "spread": 5.3}, "300 °C": {"r²SCAN": -24.0, "PBEsol": -25.7, "RPBE": -22.1, "spread": 3.6}, "400 °C": {"r²SCAN": -21.6, "PBEsol": -23.1, "RPBE": -20.0, "spread": 3.1}}, "limiting saddle, in r²SCAN": {"moving atoms": [{"element": "Si", "off the straight line": 0.1, "neighbours": {"Pd": "1 at 2.24, 1 at 2.29, 1 at 2.33, 1 at 2.61"}, "Bader charge": 0.89}], "structure": {"elements, in order": "Si12Pd27Si14Pd27", "positions": [[0.0, 0.0, 6.5], [3.2357, 1.8681, 8.2506], [6.4714, 3.7363, 8.2506], [0.0, 0.0, 10.0012], [6.4714, 0.0, 6.5], [9.7071, 1.8681, 8.2506], [3.2357, -1.8681, 8.2506], [6.4714, 0.0, 10.0012], [12.9428, 0.0, 6.5], [6.4714, -3.7363, 8.2506], [9.7071, -1.8681, 8.2506], [12.9428, 0.0, 10.0012], [14.2162, -2.2057, 6.5], [10.9805, -3.3987, 6.5], [3.9245, 0.0, 6.5], [5.615, 1.4834, 8.2506], [12.0864, -1.4834, 8.2506], [1.7129, 0.0, 8.2506], [14.2162, -2.2057, 10.0012], [10.9805, -3.3987, 10.0012], [3.9245, 0.0, 10.0012], [10.9805, 3.3987, 6.5], [7.7448, 2.2057, 6.5], [10.3959, 0.0, 6.5], [12.0864, 1.4834, 8.2506], [8.8507, 4.121, 8.2506], [8.1843, 0.0, 8.2506], [10.9805, 3.3987, 10.0012], [7.7448, 2.2057, 10.0012], [10.3959, 0.0, 10.0012], [7.7448, -2.2057, 6.5], [14.2162, 2.2057, 6.5], [16.8673, 0.0, 6.5], [8.8507, -4.121, 8.2506], [5.615, -1.4834, 8.2506], [14.6557, 0.0, 8.2506], [7.7448, -2.2057, 10.0012], [14.2162, 2.2057, 10.0012], [16.8673, 0.0, 10.0012], [3.2247, 1.853, 11.7215], [6.4797, 3.7168, 11.7371], [0.0445, 0.01, 13.6278], [5.1005, 3.4371, 15.5904], [9.7127, 1.8779, 11.6217], [3.2567, -1.8404, 11.6689], [6.4374, 0.0698, 13.6457], [9.5809, 1.9522, 14.7516], [3.2247, -1.7706, 15.0011], [6.4904, -3.7412, 11.7367], [9.7047, -1.8628, 11.729], [12.9246, 0.0501, 13.5817], [6.5283, -3.7771, 14.7437], [9.8815, -1.8982, 14.8814], [5.6264, 1.435, 11.7256], [12.0832, -1.4629, 11.7501], [1.6777, -0.0064, 11.7204], [14.266, -2.236, 13.3216], [11.104, -3.4473, 13.4828], [3.8934, -0.0301, 13.4099], [5.2784, 1.2097, 15.3967], [12.2995, -1.5505, 15.1857], [1.7873, 0.0493, 15.2514], [12.0782, 1.4954, 11.7397], [8.8586, 4.0923, 11.7912], [8.1815, 0.0665, 11.8191], [11.0128, 3.4684, 13.4747], [7.3685, 2.3674, 13.7379], [10.4665, -0.001, 13.5075], [11.9825, 1.6348, 15.216], [8.8916, 4.1294, 15.2403], [8.312, 0.0074, 15.1629], [8.8551, -4.1378, 11.8063], [5.6574, -1.4807, 11.7713], [14.6533, 0.0271, 11.7642], [7.7947, -2.1259, 13.4831], [14.1424, 2.2147, 13.4688], [16.8763, -0.1311, 13.5169], [8.8564, -4.0257, 15.1629], [5.5824, -1.6033, 15.1641], [14.6593, 0.0849, 15.2209]]}}}}, "for reference, copper's vacancy on (111), calculated alike": {"migration barrier, eV": {"r²SCAN": 0.74, "PBEsol": 0.75, "RPBE": 0.63}, "activation energy, with its formation, eV": {"r²SCAN": 1.61, "PBEsol": 1.68, "RPBE": 1.35}}, "doubts": ["Some of these results are doubtful; see the notes after them."], "notes_on_the_results": {"doubts": ["The crystal distorts easily: one vacancy or antisite can shift half of the bulk cell's atoms by about 0.08 Å or more, so its defects' energies and entropies may depend on the cell more than most crystals' do.", "The perfect crystal is close to unstable: its cell's softest vibration, of 0.4 THz, goes to 0.8i THz when its lengths grow by 1%. So its harmonic entropies and prefactors, and the numbers of defects and rates that rest on them, may be off tenfold or more."]}, "run_times": ["r²SCAN relaxation of the crystal, and its stresses in each functional, in the DFT code (9 atoms): 95 s on 16 vCPUs (AMD EPYC).", "r²SCAN relaxation of the clean face in the DFT code (27 atoms): 13 s on 16 vCPUs (AMD EPYC).", "r²SCAN relaxation, 3 runs (80 to 81 atoms): 34 to 151 s each on 16 vCPUs (AMD EPYC 9755, Intel Xeon 6975P-C).", "r²SCAN single point, with a search for lower electronic states, in the DFT code (81 atoms): 473 s on 16 vCPUs (Intel Xeon).", "PBEsol single point, with a search for lower electronic states, in the DFT code (81 atoms): 104 s on 16 vCPUs (AMD EPYC).", "RPBE single point, with a search for lower electronic states, in the DFT code (81 atoms): 159 s on 16 vCPUs (Intel Xeon 6975P-C).", "r²SCAN vibrations in the DFT code (81 atoms): 1,467 s on 16 vCPUs (Intel Xeon).", "search for forms and paths on a learned potential (80 atoms): 232 s on 16 vCPUs (Intel Xeon).", "r²SCAN single points on proposed structures in the DFT code (80 atoms): 15 s on one H100.", "r²SCAN climbing-image elastic band in the DFT code (80 atoms): 1,642 s on 16 vCPUs (Intel Xeon Platinum 8488C).", "r²SCAN single point, with a search for lower electronic states, in the DFT code, 3 runs (80 atoms): 19 to 47 s each on one H100.", "PBEsol single point, with a search for lower electronic states, in the DFT code, 3 runs (80 atoms): 16 to 22 s each on one H100.", "RPBE single point, with a search for lower electronic states, in the DFT code, 3 runs (80 atoms): 16 to 24 s each on one H100.", "r²SCAN vibrations, for some of the atoms, in the DFT code, 5 runs (80 atoms): 81 to 135 s each on one H100."]}